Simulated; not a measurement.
{"formula": "CaGe2O5", "space_group": "P-1", "property": "barrier to an ion's migration", "of": {"ion": "Ca", "charge": 2, "mechanism": "vacancy", "path": "the easiest"}, "method": {"name": "r²SCAN in a supercell, on paths from nudged elastic bands in the learned potential PET-MAD", "program": "The DFT code, with UPET 0.3.1 and ASE 3.30 for the paths", "known_error": "For doubly charged ions in crystals without moments we have compared only four barriers with measurements, which plain r²SCAN missed by 0.1 to 0.3 eV, three of them too low; the highest of those barriers is about 2.7 eV."}, "notes": ["The barrier is the least energy, above the lowest form of one isolated vacancy, at which the hops that were found join into an endless path. The energy to make the vacancy, its binding to other defects, and zero-point motion are left out.", "The supercell has 64 atoms and repeats every 7.8 Å, with the crystal's lattice held. The vacancy is made by removing Ca²⁺, against a uniform background charge, so no polaron goes with it.", "The potential's own values and the size corrections come from structures that the learned potential PET-MAD relaxed and DFT didn't. The potential was trained on r²SCAN, and has no notion of charge.", "Each energy has its own size correction, for the strain between the defect and its periodic copies, which the potential finds in a cell of 320 atoms. By a sum over point charges, the charge's interaction with its copies makes the barrier too high by about 1.0 eV divided by the static permittivity, which wasn't calculated.", "The limiting hop is that of DFT's path, and needn't be the one that sets the potential's own barrier.", "The search follows a limited number of forms and hops, and can miss a lower path.", "Fixed settings of the search for hops, unless a run says otherwise: BFGS relaxes the defect's forms to 0.015 eV/Å or for 150 steps, whichever comes first. A band starts with 5 to 9 images between its ends, and has springs of 1 eV/Å² and the improved tangent. FIRE moves it to 0.3 eV/Å or for 25 steps, and then, with its top image climbing and looser limits for the others, to 0.04 eV/Å or for 80 steps. A band that passes a resting place is split there. A top image that hasn't settled is then moved on its own, by BFGS. A hop is given up if its ends relax to other places, if over 0.12 eV/Å is left on its top image, or if an atom jumps over 2.2 Å between images. In a larger cell BFGS relaxes each form and saddle to 0.01 eV/Å or for 110 steps, with a saddle kept from moving along its band. Any band still running 120 minutes into the search is stopped, and so is any relaxation at 180 minutes.", "Fixed settings of DFT's correction of a hop: it takes up to 10 quasi-Newton steps, which start from the potential's force constants and move no atom over 0.2 Å. They end once the next is predicted to change the energy by under 0.02 eV, or 0.06 after the last that is allowed, and that change is added. A saddle whose first forces reach 0.15 eV/Å (rms) is also tested by a step off it, if any step is left.", "The remaining notes are on the crystal's structure and ground state.", "The gap in r²SCAN is typically 20 to 30% too narrow, by our tests."], "caution": "Some of these results are doubtful; see the notes after them.", "values": {"barrier_eV": 3.24, "path_crosses_the_crystal": "along [011]", "hops_calculated_in_DFT": [{"between": "two Ca sites", "length_Å": 4.26, "saddle_above_the_lowest_form_eV": 3.15}, {"between": "two Ca sites", "length_Å": 4.02, "saddle_above_the_lowest_form_eV": 3.24}, {"between": "two Ca sites", "length_Å": 3.9, "saddle_above_the_lowest_form_eV": 3.27}], "neighbours_of_the_moving_ion": {"at_the_limiting_saddle": "4 O at 2.06 to 2.40 Å, 2 more O at 2.48 Å and 4 Ge at 2.84 to 3.13 Å", "nearest_other_atom_there": "O at 3.60 Å", "nearest_O_there_had_they_not_moved": "1.42 to 2.48 Å", "nearest_O_when_it_is_on_its_lattice_site": "7 at 2.29 to 2.52 Å"}, "size_correction_in_the_barrier_eV": -0.2, "by_the_learned_potential_alone": {"barrier_eV": 3.21, "energies_along_the_limiting_hop_without_size_correction_eV": [0.0, 0.59, 1.95, 3.1, 3.59, 3.02, 1.84, 0.57, 0.01], "limiting_hop_bows_by_Å": 0.0}}, "structure": {"cell": {"a": 5.424, "b": 5.536, "c": 6.882, "alpha": 105.19, "beta": 101.96, "gamma": 106.73}, "sites": [["Ca", "2i", 0.3387, 0.6807, 0.2308], ["Ge", "1a", 0, 0, 0], ["Ge", "1b", 0, 0, 0.5], ["Ge", "2i", 0.3113, 0.6807, 0.7421], ["O", "2i", 0.068, 0.9299, 0.2459], ["O", "2i", 0.0787, 0.6851, 0.8849], ["O", "2i", 0.2597, 0.3571, 0.5812], ["O", "2i", 0.3, 0.8867, 0.589], ["O", "2i", 0.3777, 0.2346, 0.0656]], "relaxed_in": "r²SCAN", "starting_structure": "a measured one from the Crystallography Open Database"}, "ground_state": {"method": "r²SCAN", "program": "dft", "energy_above_hull_meV_per_atom": 0, "magnetic_order": "none"}, "notes_on_the_results": {"notes": ["On the potential's vacancy and saddle, r²SCAN found forces of 0.19 eV/Å (rms). Relaxing them in r²SCAN moved atoms by up to 0.06 Å. That took 1 step for the vacancy and 1 step for the saddle.", "By the potential alone, on structures that it relaxed and with its size corrections, joining hops into one network in the (0 1 −1) plane takes 0.19 eV more than its own easiest path.", "Joining hops into one network in all three directions takes 4.03 eV, by a calculation that rests partly on structures which only the potential relaxed. The search tries no hop longer than 5.3 Å, and the 4.03 eV hop is nearly that long, so it may have missed a lower path.", "The potential's own barrier is rough, as any over 3 eV is, since a potential learns few cells that are so squeezed.", "In the supercell the potential has 3.15 eV for the saddle that limits its own easiest path, and on the same structures, with no atom moved, a second potential, PET-OMat, has 3.18 eV."]}, "run_times": {"this_property": ["The learned potential PET-MAD, relaxations and nudged elastic bands for a vacancy's hops (63 atoms, at least 4 paths, minima and saddles relaxed again with 319 atoms): 3.8 min on 16 vCPUs (AMD EPYC).", "The learned potential PET-MAD, finite-difference Hessian to precondition DFT's steps, 4 runs (63 atoms): 37 to 47 s each on 4 vCPUs (AMD EPYC), summing to 2.9 min.", "r²SCAN single point, 10 runs (63 atoms, 1 k-point, charged cell): 15 to 18 s each on 4 vCPUs (AMD EPYC), summing to 2.7 min.", "Together these used 82 vCPU-minutes."]}}